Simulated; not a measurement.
{"formula": "FrTlNiF6", "space_group": "Imma", "property": "refractive index and optical absorption", "method": {"name": "r²SCAN+U by independent particles, moved to HSE06's gap, without excitons, local fields, phonons or spin–orbit coupling", "program": "dft", "known_error": "We have no test on magnets, and in our tests on 54 other crystals with direct gaps over 1.2 eV, it missed the refractive index measured below the gap by 3% on average."}, "notes": ["In a magnet one shift for all transitions is crude, and those within an ion's own shell, which colour many such crystals, are missing. If p, d or f levels of Tl form a band edge, spin–orbit coupling mixes them, which can brighten a weak or forbidden transition, though not one that parity forbids, and can shrink the spread between polarisations.", "The onsets share the error of HSE06's gap. In our tests on 44 magnetic insulators of 3d metals, HSE06 missed the measured gap, mostly an edge of absorption, by 0.7 eV on average, and was usually too wide.", "The remaining notes are on the crystal's structure and ground state.", "Nearly all the compounds of Fr from which the hull is built are copies of like elements' compounds, so a missing competing phase is likelier than usual.", "In our tests on five chlorides and bromides, the gap in r²SCAN with a U was up to 1.5 eV too narrow. We have tested no fluoride, whose gap may be several eV too narrow.", "r²SCAN+U can choose the wrong magnetic order, or give one to a crystal that really has none."], "values": {"refractive_index_at_long_wavelengths": 1.6, "electronic_permittivity": 2.55, "refractive_index_at_589_nm": 1.62, "refractive_index_at_589_nm_by_polarisation": {"along a": 1.64, "along b": 1.6, "along c": 1.62}, "birefringence_at_long_wavelengths": 0.035, "birefringence_at_589_nm": 0.037, "abbe_number": 29, "onset_of_direct_absorption_at_1_per_μm_eV": 3.6, "onset_above_band_gap_eV": 0.51, "onset_of_direct_absorption_at_10_per_μm_eV": 5.45, "direct_absorption_at_589_nm_per_μm": 0, "efficiency_of_an_ideal_solar_cell_0.5_μm_thick_by_direct_absorption_percent": 1.2}, "structure": {"cell": {"a": 7.567, "b": 7.941, "c": 10.666}, "sites": [["Fr", "4e", 0, 0.25, 0.5922], ["Tl", "4a", 0, 0, 0], ["Ni", "4c", 0.25, 0.25, 0.25], ["F", "4e", 0, 0.25, 0.2959], ["F", "4e", 0, 0.25, 0.9056], ["F", "16j", 0.2164, 0.0685, 0.1197]], "relaxed_in": "r²SCAN+U (U = 2.4 eV on Ni)", "starting_structure": "a guess, made by putting other elements into another crystal's structure, with its cell estimated from like compounds, by learned potentials and a fit to DFT's volumes"}, "ground_state": {"method": "r²SCAN+U", "program": "dft", "energy_above_hull_meV_per_atom": 0, "magnetic_order": "antiferromagnetic"}, "notes_on_the_results": {"notes": ["Every transition is moved up by 0.91 eV, which makes the least direct gap 3.11 eV, as in HSE06. That is also its band gap, to within 0.02 eV.", "The transition across r²SCAN+U's least direct gap, at Γ, is forbidden or nearly so: its Kane energy 2|p|²/m is under 0.01 eV. The first transition at that point whose mean Kane energy is 1 eV or more lies 2.34 eV higher.", "Direct absorption that is under 1 per μm, but can still matter in a thick piece, begins at the least direct gap of 3.11 eV.", "Some polarisation reaches 1 per μm at 3.53 eV, and at 3.86 eV all of them do, a spread of 0.33 eV. By axis, it is first reached at 3.86 eV along a, 3.61 eV along b and 3.53 eV along c.", "Up to 10 eV, the mean ε₂, smoothed by 0.1 eV, has peaks of 0.53 at 4.5 eV, 1.2 at 6.9 eV, 0.97 at 7.7 eV and 1.1 at 8.7 eV.", "Sunlight (AM1.5G) offers 1.4 mA/cm² above the band gap of 3.09 eV, of which a film 500 nm thick on a mirror, with no reflection at its front, absorbs 0.5. With only the radiative loss of a perfect absorber with that gap, a film's efficiency would be 1.2%."]}, "run_times": {"this_property": ["HSE06 single point with band energies (18 atoms, 3×3×3 k-mesh, bands at 5 k-points, spin-polarised): 37 s on 32 vCPUs (Intel Xeon).", "r²SCAN+U single point with independent-particle optics, 2 runs (18 atoms, 5×5×5 k-mesh, spin-polarised): 64 s (1 k-point for the optics, 38 empty bands) and 18 min (74 empty bands, k·p interpolation between the k-points) on 16 vCPUs (Intel Xeon).", "Together these used 5.3 vCPU-hours."]}}